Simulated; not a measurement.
{"formula": "Sc8RuCu2", "space_group": "C2/m", "property": "Bader charges", "method": {"name": "r²SCAN, with Bader's analysis of the density", "program": "our DFT code", "known_error": "In our tests on over 100 crystals, our DFT code's and VASP's mean charges of an element differed by 0.01 e in the median, and by about 0.3 e at most, in perchlorates, where our DFT code's match a calculation with all the electrons."}, "notes": ["Sites are numbered by element in the order of the structure's list, and are given only where an element's atoms differ by 0.05 e or more.", "A Bader charge is not an oxidation state: in a salt it's usually smaller, and in an alloy it also counts how the atoms share the space.", "Our own script averages the atoms' charges, and gives any maximum of the density on a bond between two like atoms of a non-metal or metalloid to those atoms.", "Electrons between the atoms, as in an electride, count as an atom's unless the density has a maximum there."], "values": {"mean_charges_e": {"Sc": 1.23, "Ru": -3.98, "Cu": -2.93}, "charges_of_unlike_sites_e": {"Sc1": 1.15, "Sc2": 1.3, "Sc3": 1.21, "Sc4": 1.27}, "mean_basin_volumes_Å3": {"Sc": 14.1, "Ru": 42.4, "Cu": 33.8}}, "structure": {"cell": {"a": 15.824, "b": 4.756, "c": 6.267, "beta": 109.43}, "sites": [["Sc", "4i", 0.0955, 0, 0.4428], ["Sc", "4i", 0.1684, 0, 0.9721], ["Sc", "4i", 0.3068, 0, 0.6963], ["Sc", "4i", 0.4695, 0, 0.2056], ["Ru", "2a", 0, 0, 0], ["Cu", "4i", 0.3187, 0, 0.2975]], "relaxed_in": "r²SCAN", "starting_structure": "a calculated one from the Open Quantum Materials Database"}, "ground_state": {"method": "r²SCAN", "program": "our DFT code", "energy_above_hull_meV_per_atom": 0, "magnetic_order": "none"}, "run_times": {"this_property": ["Our DFT code, r²SCAN single point with Bader charges (11 atoms, 432 k-points): 20 s on 16 vCPUs (AMD EPYC)."]}}